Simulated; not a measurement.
{"material": "amorphous Nb₀.₈Zr₀.₂O₂.₄ on GaN", "family": "amorphous insulators on GaN and silicon carbide", "design": {"channel": "GaN", "host": "Nb", "guest": "Zr", "share": 0.2, "nitrogen": 0}, "what": "one periodic stack of amorphous Nb₀.₈Zr₀.₂O₂.₄ and GaN(0001), with two interfaces", "formula": "Ga120Nb24Zr6H18N120O81", "method": "Quenched from the melt with the learned potential PET-MAD, and partly relaxed in r²SCAN with the channel's inner planes held. The barriers use this stack's line-up, HSE06 edges for the channel, and dielectric-dependent PBE0 edges for the vibrating glass. The channel is two mirrored halves, whose backs are capped with hydrogen and face each other across a gap.", "check_against_measurements": {"summary": "Barriers for holes were compared with 18 photoemission values from three groups, mostly of simple oxides on GaN. A change of insulator within one group's values was 0.63 eV off, against 1.03 eV for predicting no change, but among the metal oxides alone it was hardly better than predicting no change. Barriers for electrons failed the same check (1.6 eV off, no better than no change), and oxynitrides, the interface's own dipole and the other properties are unchecked.", "properties": {"barrier for holes": {"bar": "missed, with an error in a change of 0.63 eV, where 0.5 was allowed and predicting no change gives 1.03", "least_change_taken_as_resolved": "0.65 eV"}}, "failed": {"barrier for electrons": "an error in a change of 1.63 eV, against a bar of 0.50 and 1.60 for predicting no change"}}, "known_limit": "Against 12 measured cases on GaN and SiC, ten of this method's conduction edges were within about 0.8 eV, as often high as low. MgO's was about 3 eV too low, and that of an oxide of Al and Ti 1.5 eV too high. So a change in the barrier for electrons between insulators was no better than predicting none.", "caveats": ["By our own rule, a cell is partly crystallised if its cations' strongest Bragg peak is over half a perfect crystal's. Glassy ones have 0.15 to 0.4 of it, and some lie between.", "The hybrid's gaps of these glasses can miss those of real films by about 2 eV either way. Silica's is 9.9 eV against a measured 8.9 (Afanas'ev and Stesmans, 2000), and MgO's barriers on GaN are 2.3 eV for holes and 0.1 for electrons, against a measured 1.2 and 2.8 (Supardan and colleagues, 2019)."], "quench_ps": 13.8, "partly_crystallised": false, "strongest_bragg_peak_of_the_cations": 0.277, "barriers_ev": {"electrons": 0.524, "holes": 1.44}, "r2scan_gap_at_one_k_point_ev": 2.355, "largest_force_left_ev_angstrom": 0.053, "structure_from_learned_potential": {"lattice_angstrom": [[9.567, 5.524, 0.0], [-9.567, 5.524, 0.0], [0.0, 0.0, 51.222]], "sites_fractional": [["Ga", 0.0013, 0.5004, 0.5473], ["Ga", 0.1693, 0.8381, 0.5473], ["Ga", 0.0027, 0.9988, 0.5496], ["Ga", 0.1663, 0.3341, 0.5487], ["Ga", 0.3299, 0.6668, 0.5492], ["Ga", 0.3393, 0.1708, 0.547], ["Ga", 0.5013, 0.5038, 0.5454], ["Ga", 0.671, 0.837, 0.5503], ["Ga", 0.4978, 0.0008, 0.5454], ["Ga", 0.6669, 0.3353, 0.5457], ["Ga", 0.8395, 0.6711, 0.5491], ["Ga", 0.8329, 0.1688, 0.5484], ["N", 0.1668, 0.6694, 0.5352], ["N", 0.3337, 0.003, 0.534], ["N", 0.1679, 0.167, 0.5358], ["N", 0.332, 0.5021, 0.5356], ["N", 0.501, 0.8322, 0.5368], ["N", 0.5025, 0.3371, 0.5337], ["N", 0.6727, 0.6729, 0.5361], ["N", 0.8367, 0.0031, 0.5368], ["N", 0.6678, 0.1681, 0.5343], ["N", 0.835, 0.5028, 0.5357], ["N", 0.001, 0.8356, 0.5349], ["N", 0.9993, 0.332, 0.5353], ["Ga", 0.167, 0.6673, 0.4973], ["Ga", 0.3327, 0.0004, 0.4965], ["Ga", 0.1663, 0.1663, 0.4977], ["Ga", 0.3322, 0.5, 0.4973], ["Ga", 0.5003, 0.8322, 0.4978], ["Ga", 0.4999, 0.3332, 0.4963], ["Ga", 0.6688, 0.6686, 0.4976], ["Ga", 0.8343, 0.0004, 0.4981], ["Ga", 0.6675, 0.167, 0.4966], ["Ga", 0.8341, 0.5012, 0.4973], ["Ga", 0.0001, 0.834, 0.4973], ["Ga", 0.9999, 0.3326, 0.4973], ["N", 0.0, 0.5, 0.4846], ["N", 0.1667, 0.8333, 0.4846], ["N", 0.0, 0.0, 0.4846], ["N", 0.1667, 0.3333, 0.4846], ["N", 0.3333, 0.6667, 0.4846], ["N", 0.3333, 0.1667, 0.4846], ["N", 0.5, 0.5, 0.4846], ["N", 0.6667, 0.8333, 0.4846], ["N", 0.5, 0.0, 0.4846], ["N", 0.6667, 0.3333, 0.4846], ["N", 0.8333, 0.6667, 0.4846], ["N", 0.8333, 0.1667, 0.4846], ["Ga", 0.0, 0.5, 0.4464], ["Ga", 0.1667, 0.8333, 0.4464], ["Ga", 0.0, 0.0, 0.4464], ["Ga", 0.1667, 0.3333, 0.4464], ["Ga", 0.3333, 0.6667, 0.4464], ["Ga", 0.3333, 0.1667, 0.4464], ["Ga", 0.5, 0.5, 0.4464], ["Ga", 0.6667, 0.8333, 0.4464], ["Ga", 0.5, 0.0, 0.4464], ["Ga", 0.6667, 0.3333, 0.4464], ["Ga", 0.8333, 0.6667, 0.4464], ["Ga", 0.8333, 0.1667, 0.4464], ["N", 0.1667, 0.6667, 0.4339], ["N", 0.3333, 1.0, 0.4339], ["N", 0.1667, 0.1667, 0.4339], ["N", 0.3333, 0.5, 0.4339], ["N", 0.5, 0.8333, 0.4339], ["N", 0.5, 0.3333, 0.4339], ["N", 0.6667, 0.6667, 0.4339], ["N", 0.8333, 1.0, 0.4339], ["N", 0.6667, 0.1667, 0.4339], ["N", 0.8333, 0.5, 0.4339], ["N", 0.0, 0.8333, 0.4339], ["N", 1.0, 0.3333, 0.4339], ["Ga", 0.1667, 0.6667, 0.3956], ["Ga", 0.3333, 1.0, 0.3956], ["Ga", 0.1667, 0.1667, 0.3956], ["Ga", 0.3333, 0.5, 0.3956], ["Ga", 0.5, 0.8333, 0.3956], ["Ga", 0.5, 0.3333, 0.3956], ["Ga", 0.6667, 0.6667, 0.3956], ["Ga", 0.8333, 1.0, 0.3956], ["Ga", 0.6667, 0.1667, 0.3956], ["Ga", 0.8333, 0.5, 0.3956], ["Ga", 0.0, 0.8333, 0.3956], ["Ga", 1.0, 0.3333, 0.3956], ["N", 0.0, 0.5, 0.3832], ["N", 0.1667, 0.8333, 0.3832], ["N", 0.0, 0.0, 0.3832], ["N", 0.1667, 0.3333, 0.3832], ["N", 0.3333, 0.6667, 0.3832], ["N", 0.3333, 0.1667, 0.3832], ["N", 0.5, 0.5, 0.3832], ["N", 0.6667, 0.8333, 0.3832], ["N", 0.5, 0.0, 0.3832], ["N", 0.6667, 0.3333, 0.3832], ["N", 0.8333, 0.6667, 0.3832], ["N", 0.8333, 0.1667, 0.3832], ["Ga", 0.0, 0.5, 0.3449], ["Ga", 0.1667, 0.8333, 0.3449], ["Ga", 0.0, 0.0, 0.3449], ["Ga", 0.1667, 0.3333, 0.3449], ["Ga", 0.3333, 0.6667, 0.3449], ["Ga", 0.3333, 0.1667, 0.3449], ["Ga", 0.5, 0.5, 0.3449], ["Ga", 0.6667, 0.8333, 0.3449], ["Ga", 0.5, 0.0, 0.3449], ["Ga", 0.6667, 0.3333, 0.3449], ["Ga", 0.8333, 0.6667, 0.3449], ["Ga", 0.8333, 0.1667, 0.3449], ["N", 0.1667, 0.6667, 0.3324], ["N", 0.3333, 1.0, 0.3324], ["N", 0.1667, 0.1667, 0.3324], ["N", 0.3333, 0.5, 0.3324], ["N", 0.5, 0.8333, 0.3324], ["N", 0.5, 0.3333, 0.3324], ["N", 0.6667, 0.6667, 0.3324], ["N", 0.8333, 1.0, 0.3324], ["N", 0.6667, 0.1667, 0.3324], ["N", 0.8333, 0.5, 0.3324], ["N", 0.0, 0.8333, 0.3324], ["N", 1.0, 0.3333, 0.3324], ["H", 0.3333, 1.0, 0.3125], ["H", 0.1667, 0.1667, 0.3125], ["H", 0.3333, 0.5, 0.3125], ["H", 0.5, 0.8333, 0.3125], ["H", 0.6667, 0.6667, 0.3125], ["H", 0.6667, 0.1667, 0.3125], ["H", 0.8333, 0.5, 0.3125], ["H", 0.0, 0.8333, 0.3125], ["H", 1.0, 0.3333, 0.3125], ["Ga", 0.9981, 0.4988, 0.9989], ["Ga", 0.1641, 0.8326, 0.9995], ["Ga", 0.0029, 0.0028, 0.9998], ["Ga", 0.1689, 0.3334, 0.0015], ["Ga", 0.3334, 0.6674, 0.0017], ["Ga", 0.3319, 0.1642, 0.0003], ["Ga", 0.503, 0.5063, 0.0007], ["Ga", 0.6739, 0.8393, 0.0012], ["Ga", 0.4999, 0.9957, 0.9983], ["Ga", 0.6662, 0.3318, 0.0001], ["Ga", 0.8337, 0.6704, 0.9998], ["Ga", 0.8354, 0.1681, 0.0017], ["N", 0.1628, 0.6651, 0.0121], ["N", 0.3344, 0.9968, 0.0117], ["N", 0.1677, 0.1664, 0.0137], ["N", 0.3349, 0.5017, 0.013], ["N", 0.5031, 0.8336, 0.0127], ["N", 0.5003, 0.3352, 0.0115], ["N", 0.6701, 0.6703, 0.0136], ["N", 0.8391, 0.0052, 0.0136], ["N", 0.6639, 0.1632, 0.0123], ["N", 0.8324, 0.5017, 0.0117], ["N", 0.9999, 0.835, 0.0127], ["N", 0.0024, 0.3363, 0.0128], ["Ga", 0.1654, 0.6663, 0.0504], ["Ga", 0.3336, 0.9991, 0.0501], ["Ga", 0.1664, 0.166, 0.051], ["Ga", 0.3338, 0.5002, 0.051], ["Ga", 0.501, 0.8341, 0.0507], ["Ga", 0.5, 0.3336, 0.0503], ["Ga", 0.6677, 0.6674, 0.051], ["Ga", 0.8347, 0.0007, 0.0511], ["Ga", 0.6656, 0.1655, 0.0505], ["Ga", 0.8335, 0.5007, 0.0502], ["Ga", 1.0, 0.8338, 0.0505], ["Ga", 0.0006, 0.3342, 0.0508], ["N", 0.0, 0.5, 0.0632], ["N", 0.1667, 0.8333, 0.0632], ["N", 0.0, 0.0, 0.0632], ["N", 0.1667, 0.3333, 0.0632], ["N", 0.3333, 0.6667, 0.0632], ["N", 0.3333, 0.1667, 0.0632], ["N", 0.5, 0.5, 0.0632], ["N", 0.6667, 0.8333, 0.0632], ["N", 0.5, 0.0, 0.0632], ["N", 0.6667, 0.3333, 0.0632], ["N", 0.8333, 0.6667, 0.0632], ["N", 0.8333, 0.1667, 0.0632], ["Ga", 0.0, 0.5, 0.1014], ["Ga", 0.1667, 0.8333, 0.1014], ["Ga", 0.0, 0.0, 0.1014], ["Ga", 0.1667, 0.3333, 0.1014], ["Ga", 0.3333, 0.6667, 0.1014], ["Ga", 0.3333, 0.1667, 0.1014], ["Ga", 0.5, 0.5, 0.1014], ["Ga", 0.6667, 0.8333, 0.1014], ["Ga", 0.5, 0.0, 0.1014], ["Ga", 0.6667, 0.3333, 0.1014], ["Ga", 0.8333, 0.6667, 0.1014], ["Ga", 0.8333, 0.1667, 0.1014], ["N", 0.1667, 0.6667, 0.1139], ["N", 0.3333, 1.0, 0.1139], ["N", 0.1667, 0.1667, 0.1139], ["N", 0.3333, 0.5, 0.1139], ["N", 0.5, 0.8333, 0.1139], ["N", 0.5, 0.3333, 0.1139], ["N", 0.6667, 0.6667, 0.1139], ["N", 0.8333, 1.0, 0.1139], ["N", 0.6667, 0.1667, 0.1139], ["N", 0.8333, 0.5, 0.1139], ["N", 0.0, 0.8333, 0.1139], ["N", 1.0, 0.3333, 0.1139], ["Ga", 0.1667, 0.6667, 0.1521], ["Ga", 0.3333, 1.0, 0.1521], ["Ga", 0.1667, 0.1667, 0.1521], ["Ga", 0.3333, 0.5, 0.1521], ["Ga", 0.5, 0.8333, 0.1521], ["Ga", 0.5, 0.3333, 0.1521], ["Ga", 0.6667, 0.6667, 0.1521], ["Ga", 0.8333, 1.0, 0.1521], ["Ga", 0.6667, 0.1667, 0.1521], ["Ga", 0.8333, 0.5, 0.1521], ["Ga", 0.0, 0.8333, 0.1521], ["Ga", 1.0, 0.3333, 0.1521], ["N", 0.0, 0.5, 0.1646], ["N", 0.1667, 0.8333, 0.1646], ["N", 0.0, 0.0, 0.1646], ["N", 0.1667, 0.3333, 0.1646], ["N", 0.3333, 0.6667, 0.1646], ["N", 0.3333, 0.1667, 0.1646], ["N", 0.5, 0.5, 0.1646], ["N", 0.6667, 0.8333, 0.1646], ["N", 0.5, 0.0, 0.1646], ["N", 0.6667, 0.3333, 0.1646], ["N", 0.8333, 0.6667, 0.1646], ["N", 0.8333, 0.1667, 0.1646], ["Ga", 0.0, 0.5, 0.2028], ["Ga", 0.1667, 0.8333, 0.2028], ["Ga", 0.0, 0.0, 0.2028], ["Ga", 0.1667, 0.3333, 0.2028], ["Ga", 0.3333, 0.6667, 0.2028], ["Ga", 0.3333, 0.1667, 0.2028], ["Ga", 0.5, 0.5, 0.2028], ["Ga", 0.6667, 0.8333, 0.2028], ["Ga", 0.5, 0.0, 0.2028], ["Ga", 0.6667, 0.3333, 0.2028], ["Ga", 0.8333, 0.6667, 0.2028], ["Ga", 0.8333, 0.1667, 0.2028], ["N", 0.1667, 0.6667, 0.2153], ["N", 0.3333, 1.0, 0.2153], ["N", 0.1667, 0.1667, 0.2153], ["N", 0.3333, 0.5, 0.2153], ["N", 0.5, 0.8333, 0.2153], ["N", 0.5, 0.3333, 0.2153], ["N", 0.6667, 0.6667, 0.2153], ["N", 0.8333, 1.0, 0.2153], ["N", 0.6667, 0.1667, 0.2153], ["N", 0.8333, 0.5, 0.2153], ["N", 0.0, 0.8333, 0.2153], ["N", 1.0, 0.3333, 0.2153], ["H", 0.3333, 1.0, 0.2352], ["H", 0.1667, 0.1667, 0.2352], ["H", 0.3333, 0.5, 0.2352], ["H", 0.5, 0.8333, 0.2352], ["H", 0.6667, 0.6667, 0.2352], ["H", 0.6667, 0.1667, 0.2352], ["H", 0.8333, 0.5, 0.2352], ["H", 0.0, 0.8333, 0.2352], ["H", 1.0, 0.3333, 0.2352], ["O", 0.9727, 0.3955, 0.9129], ["O", 0.1098, 0.836, 0.8755], ["O", 0.6924, 0.8569, 0.5863], ["O", 0.9083, 0.7805, 0.6382], ["Zr", 0.8639, 0.0354, 0.9386], ["O", 0.99, 0.066, 0.6829], ["O", 0.2815, 0.5224, 0.6321], ["O", 0.0278, 0.8937, 0.8064], ["Nb", 0.265, 0.9747, 0.8937], ["Nb", 0.0296, 0.8, 0.6076], ["Zr", 0.5492, 0.3706, 0.908], ["O", 0.8432, 0.9028, 0.8385], ["O", 0.7889, 0.1639, 0.5845], ["Nb", 0.8374, 0.0514, 0.8257], ["Nb", 0.1474, 0.5506, 0.6079], ["O", 0.1946, 0.3692, 0.879], ["O", 0.6081, 0.2519, 0.6304], ["O", 0.6767, 0.3072, 0.9646], ["O", 0.1769, 0.9994, 0.6291], ["O", 0.5274, 0.1742, 0.8234], ["O", 0.8292, 0.2487, 0.6731], ["O", 0.8699, 0.0723, 0.6351], ["O", 0.7715, 0.719, 0.7774], ["O", 0.7753, 0.1387, 0.9176], ["Nb", 0.5404, 0.3912, 0.6034], ["O", 0.8406, 0.1732, 0.9652], ["O", 0.3429, 0.889, 0.9126], ["O", 0.3079, 0.1464, 0.9652], ["O", 0.1351, 0.6032, 0.8736], ["O", 0.0946, 0.045, 0.8584], ["O", 0.1896, 0.3251, 0.9662], ["O", 0.5997, 0.131, 0.8697], ["Nb", 0.6857, 0.3002, 0.6664], ["O", 0.1733, 0.8591, 0.5826], ["O", 0.1497, 0.3644, 0.675], ["O", 0.3414, 0.2816, 0.8374], ["O", 0.8316, 0.6959, 0.9631], ["O", 0.9585, 0.4594, 0.9635], ["O", 0.8395, 0.0015, 0.7891], ["Nb", 0.3205, 0.4126, 0.654], ["O", 0.5576, 0.7826, 0.9272], ["O", 0.9739, 0.9362, 0.7416], ["Nb", 0.6614, 0.6967, 0.9426], ["Nb", 0.2211, 0.6923, 0.8366], ["O", 0.4925, 0.5264, 0.6673], ["O", 0.7189, 0.8694, 0.9662], ["O", 0.8491, 0.4063, 0.8679], ["O", 0.3791, 0.3304, 0.6252], ["O", 0.3292, 0.8516, 0.8112], ["O", 0.3241, 0.6802, 0.9663], ["O", 0.0959, 0.6774, 0.6218], ["O", 0.4879, 0.0281, 0.5809], ["O", 0.2821, 0.6104, 0.9191], ["O", 0.3658, 0.3351, 0.9246], ["Nb", 0.8193, 0.3133, 0.9442], ["O", 0.5395, 0.5666, 0.9662], ["O", 0.3607, 0.206, 0.5827], ["O", 0.5848, 0.3957, 0.8698], ["Nb", 0.2102, 0.2073, 0.9435], ["O", 0.9703, 0.6765, 0.9155], ["Nb", 0.7748, 0.2259, 0.883], ["Zr", 0.9451, 0.6094, 0.8765], ["O", 0.1192, 0.8107, 0.964], ["O", 0.158, 0.3162, 0.5844], ["O", 0.1282, 0.2035, 0.639], ["O", 0.6479, 0.574, 0.9162], ["O", 0.6654, 0.5264, 0.6246], ["O", 0.2946, 0.6499, 0.5847], ["Nb", 0.7125, 0.9213, 0.6207], ["O", 0.1543, 0.9894, 0.9208], ["O", 0.6498, 0.3239, 0.5824], ["O", 0.3952, 0.8136, 0.856], ["O", 0.3062, 0.216, 0.673], ["O", 0.7047, 0.3276, 0.9145], ["Nb", 0.155, 0.0667, 0.6615], ["O", 0.4875, 0.9555, 0.9624], ["O", 0.0101, 0.481, 0.5826], ["O", 0.7989, 0.7609, 0.6938], ["Nb", 0.6323, 0.1479, 0.6008], ["O", 0.8604, 0.15, 0.862], ["Zr", 0.7257, 0.6482, 0.6572], ["O", 0.0438, 0.6931, 0.836], ["Nb", 0.4625, 0.2288, 0.8519], ["O", 0.8861, 0.6917, 0.5847], ["O", 0.6476, 0.0057, 0.8239], ["O", 0.6536, 0.7796, 0.6437], ["Nb", 0.9971, 0.8132, 0.9394], ["O", 0.046, 0.1666, 0.9227], ["Nb", 0.9818, 0.2523, 0.6553], ["Zr", 0.1854, 0.1718, 0.6016], ["O", 0.0052, 0.3775, 0.6307], ["O", 0.8531, 0.7088, 0.8615], ["Nb", 0.1498, 0.4848, 0.8983], ["O", 0.5983, 0.9999, 0.6256], ["O", 0.1075, 0.9181, 0.6889], ["O", 0.0209, 0.2072, 0.821], ["O", 0.0247, 0.9946, 0.586], ["Nb", 0.4097, 0.803, 0.9394], ["Nb", 0.909, 0.8852, 0.7777], ["Nb", 0.9549, 0.9143, 0.7044], ["O", 0.522, 0.5073, 0.5809], ["Nb", 0.0006, 0.8575, 0.8438], ["O", 0.7507, 0.4891, 0.6724], ["Nb", 0.469, 0.9744, 0.8336], ["Zr", 0.1543, 0.2403, 0.849], ["O", 0.0138, 0.0146, 0.9635], ["O", 0.3379, 0.0187, 0.8548], ["O", 0.8469, 0.8521, 0.9245], ["O", 0.3914, 0.1745, 0.8912], ["O", 0.5559, 0.2051, 0.6882], ["O", 0.2142, 0.5418, 0.8254]]}, "structure_after_r2scan": {"lattice_angstrom": [[9.567, 5.524, 0.0], [-9.567, 5.524, 0.0], [0.0, 0.0, 51.222]], "sites_fractional": [["Ga", 0.0004, 0.4969, 0.5471], ["Ga", 0.1676, 0.8361, 0.5476], ["Ga", 0.0011, 0.999, 0.5482], ["Ga", 0.1666, 0.3333, 0.5489], ["Ga", 0.3305, 0.6645, 0.5485], ["Ga", 0.3377, 0.1685, 0.5464], ["Ga", 0.5022, 0.5012, 0.5456], ["Ga", 0.6708, 0.8341, 0.5495], ["Ga", 0.4969, 0.9983, 0.5451], ["Ga", 0.6659, 0.3311, 0.5459], ["Ga", 0.8408, 0.6685, 0.5497], ["Ga", 0.8318, 0.1657, 0.548], ["N", 0.1662, 0.6674, 0.5354], ["N", 0.3323, 0.0003, 0.534], ["N", 0.1682, 0.1678, 0.5354], ["N", 0.3332, 0.4999, 0.5355], ["N", 0.5007, 0.8301, 0.5364], ["N", 0.5026, 0.3347, 0.5337], ["N", 0.6735, 0.6697, 0.5362], ["N", 0.8343, 0.0006, 0.536], ["N", 0.6668, 0.1651, 0.5342], ["N", 0.8342, 0.4996, 0.5358], ["N", 0.0002, 0.8337, 0.535], ["N", 0.9993, 0.329, 0.5351], ["Ga", 0.1668, 0.6671, 0.4973], ["Ga", 0.3325, 1.0, 0.4965], ["Ga", 0.1665, 0.167, 0.4974], ["Ga", 0.3325, 0.4996, 0.4973], ["Ga", 0.5003, 0.832, 0.4976], ["Ga", 0.5001, 0.3332, 0.4963], ["Ga", 0.6689, 0.668, 0.4977], ["Ga", 0.8337, 0.0002, 0.4977], ["Ga", 0.6673, 0.1668, 0.4965], ["Ga", 0.8338, 0.5008, 0.4974], ["Ga", 0.9998, 0.8334, 0.4973], ["Ga", 0.0, 0.3322, 0.4972], ["N", 0.0, 0.5, 0.4846], ["N", 0.1667, 0.8333, 0.4846], ["N", 0.0, 0.0, 0.4846], ["N", 0.1667, 0.3333, 0.4846], ["N", 0.3333, 0.6667, 0.4846], ["N", 0.3333, 0.1667, 0.4846], ["N", 0.5, 0.5, 0.4846], ["N", 0.6667, 0.8333, 0.4846], ["N", 0.5, 0.0, 0.4846], ["N", 0.6667, 0.3333, 0.4846], ["N", 0.8333, 0.6667, 0.4846], ["N", 0.8333, 0.1667, 0.4846], ["Ga", 0.0, 0.5, 0.4464], ["Ga", 0.1667, 0.8333, 0.4464], ["Ga", 0.0, 0.0, 0.4464], ["Ga", 0.1667, 0.3333, 0.4464], ["Ga", 0.3333, 0.6667, 0.4464], ["Ga", 0.3333, 0.1667, 0.4464], ["Ga", 0.5, 0.5, 0.4464], ["Ga", 0.6667, 0.8333, 0.4464], ["Ga", 0.5, 0.0, 0.4464], ["Ga", 0.6667, 0.3333, 0.4464], ["Ga", 0.8333, 0.6667, 0.4464], ["Ga", 0.8333, 0.1667, 0.4464], ["N", 0.1667, 0.6667, 0.4339], ["N", 0.3333, 1.0, 0.4339], ["N", 0.1667, 0.1667, 0.4339], ["N", 0.3333, 0.5, 0.4339], ["N", 0.5, 0.8333, 0.4339], ["N", 0.5, 0.3333, 0.4339], ["N", 0.6667, 0.6667, 0.4339], ["N", 0.8333, 1.0, 0.4339], ["N", 0.6667, 0.1667, 0.4339], ["N", 0.8333, 0.5, 0.4339], ["N", 0.0, 0.8333, 0.4339], ["N", 1.0, 0.3333, 0.4339], ["Ga", 0.1667, 0.6667, 0.3956], ["Ga", 0.3333, 1.0, 0.3956], ["Ga", 0.1667, 0.1667, 0.3956], ["Ga", 0.3333, 0.5, 0.3956], ["Ga", 0.5, 0.8333, 0.3956], ["Ga", 0.5, 0.3333, 0.3956], ["Ga", 0.6667, 0.6667, 0.3956], ["Ga", 0.8333, 1.0, 0.3956], ["Ga", 0.6667, 0.1667, 0.3956], ["Ga", 0.8333, 0.5, 0.3956], ["Ga", 0.0, 0.8333, 0.3956], ["Ga", 1.0, 0.3333, 0.3956], ["N", 0.0, 0.5, 0.3832], ["N", 0.1667, 0.8333, 0.3832], ["N", 0.0, 0.0, 0.3832], ["N", 0.1667, 0.3333, 0.3832], ["N", 0.3333, 0.6667, 0.3832], ["N", 0.3333, 0.1667, 0.3832], ["N", 0.5, 0.5, 0.3832], ["N", 0.6667, 0.8333, 0.3832], ["N", 0.5, 0.0, 0.3832], ["N", 0.6667, 0.3333, 0.3832], ["N", 0.8333, 0.6667, 0.3832], ["N", 0.8333, 0.1667, 0.3832], ["Ga", 0.0, 0.5, 0.3449], ["Ga", 0.1667, 0.8333, 0.3449], ["Ga", 0.0, 0.0, 0.3449], ["Ga", 0.1667, 0.3333, 0.3449], ["Ga", 0.3333, 0.6667, 0.3449], ["Ga", 0.3333, 0.1667, 0.3449], ["Ga", 0.5, 0.5, 0.3449], ["Ga", 0.6667, 0.8333, 0.3449], ["Ga", 0.5, 0.0, 0.3449], ["Ga", 0.6667, 0.3333, 0.3449], ["Ga", 0.8333, 0.6667, 0.3449], ["Ga", 0.8333, 0.1667, 0.3449], ["N", 0.1667, 0.6667, 0.3324], ["N", 0.3333, 1.0, 0.3324], ["N", 0.1667, 0.1667, 0.3324], ["N", 0.3333, 0.5, 0.3324], ["N", 0.5, 0.8333, 0.3324], ["N", 0.5, 0.3333, 0.3324], ["N", 0.6667, 0.6667, 0.3324], ["N", 0.8333, 1.0, 0.3324], ["N", 0.6667, 0.1667, 0.3324], ["N", 0.8333, 0.5, 0.3324], ["N", 0.0, 0.8333, 0.3324], ["N", 1.0, 0.3333, 0.3324], ["H", 0.3333, 1.0, 0.3125], ["H", 0.1667, 0.1667, 0.3125], ["H", 0.3333, 0.5, 0.3125], ["H", 0.5, 0.8333, 0.3125], ["H", 0.6667, 0.6667, 0.3125], ["H", 0.6667, 0.1667, 0.3125], ["H", 0.8333, 0.5, 0.3125], ["H", 0.0, 0.8333, 0.3125], ["H", 1.0, 0.3333, 0.3125], ["Ga", 0.9959, 0.4977, 0.9988], ["Ga", 0.1624, 0.8319, 0.9997], ["Ga", 0.0016, 0.0025, 0.9998], ["Ga", 0.1675, 0.333, 0.0015], ["Ga", 0.3315, 0.6664, 0.0015], ["Ga", 0.3304, 0.1638, 0.0], ["Ga", 0.5017, 0.5058, 0.0006], ["Ga", 0.6719, 0.8386, 0.0011], ["Ga", 0.4981, 0.9944, 0.9979], ["Ga", 0.6646, 0.3314, 0.0002], ["Ga", 0.8317, 0.6698, 0.0001], ["Ga", 0.8339, 0.168, 0.0018], ["N", 0.1613, 0.6644, 0.0121], ["N", 0.3334, 0.9967, 0.0115], ["N", 0.1666, 0.166, 0.0135], ["N", 0.3336, 0.5009, 0.0129], ["N", 0.5012, 0.8328, 0.0126], ["N", 0.4987, 0.3347, 0.0115], ["N", 0.6684, 0.6701, 0.0135], ["N", 0.8377, 0.0047, 0.0135], ["N", 0.6623, 0.1624, 0.0122], ["N", 0.8309, 0.5013, 0.0118], ["N", 0.9984, 0.8348, 0.0127], ["N", 0.0011, 0.3359, 0.0128], ["Ga", 0.1652, 0.6662, 0.0504], ["Ga", 0.3337, 0.9993, 0.0501], ["Ga", 0.1663, 0.166, 0.051], ["Ga", 0.3336, 0.5001, 0.0509], ["Ga", 0.5006, 0.834, 0.0506], ["Ga", 0.4997, 0.3335, 0.0502], ["Ga", 0.6674, 0.6674, 0.051], ["Ga", 0.8345, 0.0006, 0.0511], ["Ga", 0.6652, 0.1653, 0.0505], ["Ga", 0.8333, 0.5006, 0.0503], ["Ga", 0.9997, 0.8338, 0.0506], ["Ga", 0.0004, 0.3342, 0.0508], ["N", 0.0, 0.5, 0.0632], ["N", 0.1667, 0.8333, 0.0632], ["N", 0.0, 0.0, 0.0632], ["N", 0.1667, 0.3333, 0.0632], ["N", 0.3333, 0.6667, 0.0632], ["N", 0.3333, 0.1667, 0.0632], ["N", 0.5, 0.5, 0.0632], ["N", 0.6667, 0.8333, 0.0632], ["N", 0.5, 0.0, 0.0632], ["N", 0.6667, 0.3333, 0.0632], ["N", 0.8333, 0.6667, 0.0632], ["N", 0.8333, 0.1667, 0.0632], ["Ga", 0.0, 0.5, 0.1014], ["Ga", 0.1667, 0.8333, 0.1014], ["Ga", 0.0, 0.0, 0.1014], ["Ga", 0.1667, 0.3333, 0.1014], ["Ga", 0.3333, 0.6667, 0.1014], ["Ga", 0.3333, 0.1667, 0.1014], ["Ga", 0.5, 0.5, 0.1014], ["Ga", 0.6667, 0.8333, 0.1014], ["Ga", 0.5, 0.0, 0.1014], ["Ga", 0.6667, 0.3333, 0.1014], ["Ga", 0.8333, 0.6667, 0.1014], ["Ga", 0.8333, 0.1667, 0.1014], ["N", 0.1667, 0.6667, 0.1139], ["N", 0.3333, 1.0, 0.1139], ["N", 0.1667, 0.1667, 0.1139], ["N", 0.3333, 0.5, 0.1139], ["N", 0.5, 0.8333, 0.1139], ["N", 0.5, 0.3333, 0.1139], ["N", 0.6667, 0.6667, 0.1139], ["N", 0.8333, 1.0, 0.1139], ["N", 0.6667, 0.1667, 0.1139], ["N", 0.8333, 0.5, 0.1139], ["N", 0.0, 0.8333, 0.1139], ["N", 1.0, 0.3333, 0.1139], ["Ga", 0.1667, 0.6667, 0.1521], ["Ga", 0.3333, 1.0, 0.1521], ["Ga", 0.1667, 0.1667, 0.1521], ["Ga", 0.3333, 0.5, 0.1521], ["Ga", 0.5, 0.8333, 0.1521], ["Ga", 0.5, 0.3333, 0.1521], ["Ga", 0.6667, 0.6667, 0.1521], ["Ga", 0.8333, 1.0, 0.1521], ["Ga", 0.6667, 0.1667, 0.1521], ["Ga", 0.8333, 0.5, 0.1521], ["Ga", 0.0, 0.8333, 0.1521], ["Ga", 1.0, 0.3333, 0.1521], ["N", 0.0, 0.5, 0.1646], ["N", 0.1667, 0.8333, 0.1646], ["N", 0.0, 0.0, 0.1646], ["N", 0.1667, 0.3333, 0.1646], ["N", 0.3333, 0.6667, 0.1646], ["N", 0.3333, 0.1667, 0.1646], ["N", 0.5, 0.5, 0.1646], ["N", 0.6667, 0.8333, 0.1646], ["N", 0.5, 0.0, 0.1646], ["N", 0.6667, 0.3333, 0.1646], ["N", 0.8333, 0.6667, 0.1646], ["N", 0.8333, 0.1667, 0.1646], ["Ga", 0.0, 0.5, 0.2028], ["Ga", 0.1667, 0.8333, 0.2028], ["Ga", 0.0, 0.0, 0.2028], ["Ga", 0.1667, 0.3333, 0.2028], ["Ga", 0.3333, 0.6667, 0.2028], ["Ga", 0.3333, 0.1667, 0.2028], ["Ga", 0.5, 0.5, 0.2028], ["Ga", 0.6667, 0.8333, 0.2028], ["Ga", 0.5, 0.0, 0.2028], ["Ga", 0.6667, 0.3333, 0.2028], ["Ga", 0.8333, 0.6667, 0.2028], ["Ga", 0.8333, 0.1667, 0.2028], ["N", 0.1667, 0.6667, 0.2153], ["N", 0.3333, 1.0, 0.2153], ["N", 0.1667, 0.1667, 0.2153], ["N", 0.3333, 0.5, 0.2153], ["N", 0.5, 0.8333, 0.2153], ["N", 0.5, 0.3333, 0.2153], ["N", 0.6667, 0.6667, 0.2153], ["N", 0.8333, 1.0, 0.2153], ["N", 0.6667, 0.1667, 0.2153], ["N", 0.8333, 0.5, 0.2153], ["N", 0.0, 0.8333, 0.2153], ["N", 1.0, 0.3333, 0.2153], ["H", 0.3333, 1.0, 0.2352], ["H", 0.1667, 0.1667, 0.2352], ["H", 0.3333, 0.5, 0.2352], ["H", 0.5, 0.8333, 0.2352], ["H", 0.6667, 0.6667, 0.2352], ["H", 0.6667, 0.1667, 0.2352], ["H", 0.8333, 0.5, 0.2352], ["H", 0.0, 0.8333, 0.2352], ["H", 1.0, 0.3333, 0.2352], ["O", 0.9547, 0.3991, 0.9124], ["O", 0.0931, 0.8345, 0.876], ["O", 0.6902, 0.8438, 0.5854], ["O", 0.9095, 0.7538, 0.6387], ["Zr", 0.8542, 0.033, 0.9386], ["O", 0.9939, 0.0395, 0.6829], ["O", 0.2809, 0.4975, 0.6318], ["O", 0.0117, 0.886, 0.8069], ["Nb", 0.2532, 0.9665, 0.8942], ["Nb", 0.0338, 0.7695, 0.6093], ["Zr", 0.5354, 0.3672, 0.9074], ["O", 0.8045, 0.8789, 0.8348], ["O", 0.7868, 0.1536, 0.584], ["Nb", 0.7967, 0.0035, 0.8133], ["Nb", 0.1517, 0.5194, 0.606], ["O", 0.1858, 0.3731, 0.8779], ["O", 0.6044, 0.2308, 0.6304], ["O", 0.6682, 0.3062, 0.9645], ["O", 0.1681, 0.9786, 0.6275], ["O", 0.5007, 0.1793, 0.8257], ["O", 0.824, 0.2259, 0.6729], ["O", 0.871, 0.0525, 0.6353], ["O", 0.7951, 0.6674, 0.7744], ["O", 0.7651, 0.1362, 0.9185], ["Nb", 0.5371, 0.3751, 0.6031], ["O", 0.8356, 0.172, 0.9654], ["O", 0.3297, 0.8796, 0.9132], ["O", 0.3029, 0.1463, 0.965], ["O", 0.1185, 0.5985, 0.8736], ["O", 0.0472, 0.0276, 0.8603], ["O", 0.1801, 0.3208, 0.9661], ["O", 0.6, 0.1057, 0.868], ["Nb", 0.6792, 0.2743, 0.6666], ["O", 0.169, 0.8529, 0.583], ["O", 0.1477, 0.3431, 0.6752], ["O", 0.2758, 0.2555, 0.8387], ["O", 0.8265, 0.6948, 0.9635], ["O", 0.9512, 0.4555, 0.9636], ["O", 0.8009, 0.9349, 0.7798], ["Nb", 0.3193, 0.3907, 0.6549], ["O", 0.5486, 0.7737, 0.9269], ["O", 0.9891, 0.9017, 0.7406], ["Nb", 0.6561, 0.693, 0.9426], ["Nb", 0.2102, 0.7067, 0.8372], ["O", 0.492, 0.5065, 0.6675], ["O", 0.7115, 0.8666, 0.966], ["O", 0.816, 0.4059, 0.8688], ["O", 0.3774, 0.312, 0.6254], ["O", 0.3197, 0.8655, 0.8129], ["O", 0.3187, 0.6719, 0.966], ["O", 0.1015, 0.6507, 0.621], ["O", 0.4838, 0.0139, 0.5808], ["O", 0.2711, 0.6062, 0.9183], ["O", 0.3544, 0.333, 0.9241], ["Nb", 0.8102, 0.3105, 0.9444], ["O", 0.5341, 0.5617, 0.9659], ["O", 0.3529, 0.1966, 0.582], ["O", 0.5398, 0.3915, 0.869], ["Nb", 0.2016, 0.2037, 0.9435], ["O", 0.9657, 0.6809, 0.9166], ["Nb", 0.7638, 0.2287, 0.8841], ["Zr", 0.9313, 0.6064, 0.8783], ["O", 0.1173, 0.8116, 0.9644], ["O", 0.1657, 0.327, 0.5853], ["O", 0.1274, 0.185, 0.6393], ["O", 0.6481, 0.5703, 0.9164], ["O", 0.6665, 0.5051, 0.6245], ["O", 0.2963, 0.6352, 0.584], ["Nb", 0.7151, 0.9019, 0.6202], ["O", 0.1461, 0.9882, 0.9211], ["O", 0.6428, 0.3064, 0.5822], ["O", 0.3848, 0.8235, 0.8573], ["O", 0.3078, 0.1947, 0.6722], ["O", 0.686, 0.315, 0.9143], ["Nb", 0.1564, 0.0454, 0.6607], ["O", 0.4829, 0.9498, 0.9621], ["O", 0.0092, 0.4656, 0.5819], ["O", 0.8034, 0.7366, 0.6935], ["Nb", 0.6292, 0.1285, 0.6012], ["O", 0.899, 0.199, 0.8686], ["Zr", 0.7235, 0.6242, 0.6573], ["O", 0.0251, 0.6948, 0.837], ["Nb", 0.4115, 0.2248, 0.8517], ["O", 0.8908, 0.6768, 0.585], ["O", 0.6291, 0.0036, 0.8189], ["O", 0.6546, 0.7563, 0.6423], ["Nb", 0.993, 0.8168, 0.9407], ["O", 0.037, 0.1647, 0.9227], ["Nb", 0.9788, 0.2312, 0.6557], ["Zr", 0.1792, 0.1647, 0.6011], ["O", 0.0027, 0.3526, 0.6304], ["O", 0.8315, 0.7013, 0.8633], ["Nb", 0.1358, 0.4798, 0.8982], ["O", 0.6, 0.9797, 0.6249], ["O", 0.1126, 0.8916, 0.6863], ["O", 0.9631, 0.1679, 0.8182], ["O", 0.0195, 0.0083, 0.5838], ["Nb", 0.4015, 0.7962, 0.9394], ["Nb", 0.9086, 0.8423, 0.775], ["Nb", 0.9636, 0.8863, 0.7036], ["O", 0.5222, 0.4952, 0.581], ["Nb", 0.9725, 0.8467, 0.8447], ["O", 0.7413, 0.4621, 0.6729], ["Nb", 0.4637, 0.987, 0.8355], ["Zr", 0.0793, 0.215, 0.852], ["O", 0.0081, 0.0103, 0.9633], ["O", 0.3133, 0.0156, 0.8553], ["O", 0.8399, 0.8504, 0.9248], ["O", 0.3804, 0.1656, 0.8917], ["O", 0.5485, 0.1768, 0.6881], ["O", 0.205, 0.5627, 0.8237]]}, "definitions": "The barrier for holes is the channel's valence edge less the insulator's, and that for electrons is the insulator's conduction edge less the channel's. By our own rule, the glass's valence edge passes over one filled level for every 20 anions, which in oxides usually puts it 0.2 to 0.7 eV under the highest, and with nitrogen can put it further. Its conduction edge passes over up to as many empty levels that are spread over fewer than ten atoms.", "run_times": ["r²SCAN and HSE06 on the channel's crystal (4 atoms): 11 s on 16 vCPUs (Intel Xeon).", "melt, quench and vibrations of the glass with PET-MAD, 6 runs (102 atoms): 2,192 to 2,818 s each on 4 vCPUs (AMD EPYC).", "r²SCAN relaxation of the glass in the DFT code, 6 runs (102 atoms): 332 to 921 s each on 16 vCPUs (AMD EPYC, Intel Xeon).", "levels of the glass in the DFT code, once with HSE06 and twice with dielectric-dependent PBE0, 6 runs (102 atoms): 300 to 539 s each on 16 vCPUs (AMD EPYC).", "melt and quench of the insulator on the channel with PET-MAD, 10 runs (279 atoms): 757 to 2,147 s each on 16 vCPUs (AMD EPYC, Intel Xeon).", "r²SCAN relaxation of the stack in the DFT code, 10 runs (369 atoms): 416 to 906 s each on 16 vCPUs (AMD EPYC, Intel Xeon)."]}